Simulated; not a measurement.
{"formula": "TlCdFeCl5", "space_group": "C2/c", "property": "relaxed structure and formation energy", "method": {"name": "r²SCAN+U+rVV10 (U = 2.5 eV on Fe)", "program": "our DFT code", "known_error": "On oxides and halides with a U in our tests, it missed measured formation enthalpies by 0.03 eV per atom and volumes by 2% on average. Its competing phases and elements may have used any of our builds. Put on one zero, their energies agreed within 0.13 meV per atom in nine of ten, but about one magnetic run in fifty ended in another state."}, "notes": ["A learned potential took the relaxation's first steps, and DFT finished it. No distortion of lower symmetry was looked for, except any that an order of spins or orbitals brings, so the crystal may be unstable against one.", "The values with spin–orbit coupling rest on a further run, with no atom moved and the spins started along c. All the others leave it out. In our tests on six compounds, our DFT code and VASP differed by 0.01 eV per atom on average in the coupling's effect on the formation energy.", "The hull is built from a list of measured and predicted phases of these elements, in the same method. Most of those were relaxed by a learned potential and then loosely by DFT, which in a few left the potential's cell as it was.", "The energies of the metals with a U, and of O₂, F₂ and Cl₂, each have a shift that is fitted to measured formation enthalpies.", "A label such as Cl1 counts that element's sites, in the structure's order.", "The formation energy is relative to hcp Tl, hcp Cd, Fe's fitted energy and Cl₂'s fitted energy.", "Our list of phases has no other structure of this formula, so none was compared.", "Its gap is called direct or indirect in the zone of the magnetic cell, which is twice as large as the crystal's primitive cell and folds its bands.", "In our tests on five chlorides and bromides, the gap in r²SCAN with a U was up to 1.5 eV too narrow.", "r²SCAN+U+rVV10 can choose the wrong magnetic order, or give one to a crystal that really has none."], "caution": "Some of these results are doubtful; see the notes after them.", "structure": {"cell": {"a": 8.58, "b": 11.717, "c": 9.231, "beta": 111}, "sites": [["Tl", "4e", 0, 0.3484, 0.25], ["Cd", "4a", 0, 0, 0], ["Fe", "4e", 0, 0.6815, 0.25], ["Cl", "4e", 0, 0.0841, 0.25], ["Cl", "8f", 0.1178, 0.205, 0.6105], ["Cl", "8f", 0.1832, 0.4266, 0.9513]], "relaxed_in": "r²SCAN+U+rVV10 (U = 2.5 eV on Fe)", "before_relaxation": {"source": "a calculated one from the Alexandria database", "space_group": "C2/c", "cell": {"a": 8.918, "b": 11.966, "c": 9.494, "beta": 112.94}, "sites": [["Tl", "4e", 0, 0.3437, 0.25], ["Cd", "4a", 0, 0, 0], ["Fe", "4e", 0, 0.6855, 0.25], ["Cl", "4e", 0, 0.0801, 0.25], ["Cl", "8f", 0.1117, 0.2056, 0.6161], ["Cl", "8f", 0.1819, 0.4284, 0.9319]]}}, "values": {"formation_energy_eV_per_atom": -1.218, "energy_above_hull_meV_per_atom": 59, "band_gap_eV": 2.96, "gap_is_direct": false, "least_direct_gap_eV": 2.98, "density_g_per_cm3": 4.22, "volume_Å3_per_atom": 27.08, "magnetic_order": "antiferromagnetic", "kind_of_order_is_decided_in_this_method": false, "net_moment_μB_per_formula_unit": 0.0, "formation_energy_with_spin_orbit_eV_per_atom": -1.193, "band_gap_with_spin_orbit_eV": 2.96, "dimensions_of_bonding": 3, "is_polar": false, "nearest_neighbours_Å": {"Fe–Cl": 2.32, "Cd–Cl": 2.51, "Tl–Cl": 3.1}, "neighbours": {"Tl": "7 Cl at 3.10 to 3.54 Å [2 more Cl at 3.74 Å]", "Cd": "6 Cl (2 at 2.51, 2 at 2.66 and 2 at 2.73 Å) [CdCl₆ octahedron, angles 83 to 97°]", "Fe": "4 Cl (2 at 2.32 and 2 at 2.33 Å) [FeCl₄ tetrahedron, angles 100 to 117°]", "Cl1": "2 Cd at 2.51 Å (134° apart) and 1 Tl at 3.10 Å", "Cl2": "1 Fe at 2.32 Å, 1 Cd at 2.66 Å (Fe–Cl–Cd 123°) and 2 Tl at 3.13 and 3.54 Å", "Cl3": "1 Fe at 2.33 Å, 1 Cd at 2.73 Å (Fe–Cl–Cd 131°) and 1 Tl at 3.28 Å"}, "shortest_distances_of_other_pairs_Å": {"Tl–Fe": 3.9}, "lowest_mixture_of_other_formulas": [{"formula": "TlCdCl3", "space_group": "Pnma", "share_of_atoms": 0.625, "formation_energy_eV_per_atom": -1.313, "structure_is_from": "the Materials Project"}, {"formula": "FeCl2", "space_group": "C2/m", "share_of_atoms": 0.375, "formation_energy_eV_per_atom": -1.217, "structure_is_from": "the Materials Project"}], "energy_above_that_mixture_meV_per_atom": 59}, "notes_on_the_results": {"notes": ["The lowest orders that were compared lie within 1 meV per magnetic atom of each other, so in this method the crystal would order only below about 10 K, if at all, unless other pairs of spins couple more strongly.", "Through its 7 Cl, Tl shares edges with 2 Tl, 4 Cd and 1 Fe, and corners with 4 Fe. Through its 6 Cl, Cd shares edges with 4 Tl, and corners with 2 Cd (Cd–Cl–Cd 134°) and 4 Fe. Through its 4 Cl, Fe shares an edge with 1 Tl, and corners with 4 Tl and 4 Cd.", "The magnetic order is undecided, since the lowest states are too close to rank with confidence.", "The gap depends on the order: in r²SCAN+U+rVV10 and on the same k-points, another state, with a net moment of 4.0 μB per formula unit, has a gap that is 0.10 eV narrower.", "Occupations of the d shells' natural orbitals, out of 1 for each spin, with U = 2.5 eV on Fe: Fe, majority 1.00 × 3, 0.99 × 2 and minority 0.99, 0.11, 0.09, 0.06, 0.05.", "The electrons with a U may settle in several states, and this is the lowest that a search found in this cell."]}, "run_times": {"relaxation_and_ground_state": ["The learned potential PET-OMat, first guess at the structure, which DFT may not use (16 atoms): 10 s on 4 vCPUs (AMD EPYC).", "Our DFT code, r²SCAN+U+rVV10 single point, 18 runs (spin-polarised): from 8 s (16 atoms, 24 k-points, light settings) to 40 s (32 atoms, 12 k-points, light settings) on 16 vCPUs, summing to 5.8 min.", "Our DFT code, r²SCAN+U+rVV10 single point, 2 runs (16 atoms, 24 k-points): 46 s (light settings) and 58 s (spin-polarised) on 4 vCPUs (Intel Xeon).", "Our DFT code, r²SCAN+U+rVV10 search for the lowest filling of the orbitals, 2 runs (spin-polarised, light settings): 3.0 min (16 atoms, 9 k-points) and 3.3 min (32 atoms, 4 k-points) on 4 vCPUs (Intel Xeon).", "Our DFT code, r²SCAN+U+rVV10 relaxation, 4 runs (spin-polarised): from 29 s (16 atoms, 3×3×3 k-mesh, 7 steps) to 52 s (32 atoms, 48 k-points, 2 steps) on 16 vCPUs (Intel Xeon), summing to 2.6 min.", "Our DFT code, r²SCAN+U+rVV10 single point with band energies, 4 runs (32 atoms, spin-polarised): from 30 s (8 k-points, bands at 14 k-points) to 2.2 min (48 k-points, bands at 57 k-points) on 16 vCPUs (Intel Xeon), summing to 5.9 min.", "Our DFT code, r²SCAN+U+rVV10+SOC single point with band energies (32 atoms, 8 k-points, bands at 14 k-points): 83 s on 16 vCPUs (Intel Xeon).", "Together these used 4.7 vCPU-hours."]}}